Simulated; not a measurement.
{"compound": "Lu(C9H19N2)(C5Me5)2", "formula": "C29H49LuN2", "g_per_mol": 600.7, "ligands_with_charges_guessed_from_their_bond_lengths": {"C9H19N2": "CCC(=NC(C)C)[N-]C(C)C, bound by 2 N in the start", "C5Me5": "Cc1c(C)c(C)[c-](C)c1C, bound by 5 C in the start"}, "crystal": "This packing is hypothetical. The start is the measured structure of Y(C9H19N2)(C5Me5)2 (at 93 K, MacDonald et al., 2015, doi:10.1021/jacs.5b08597; COD 4129587), with its Y replaced by Lu. A real crystal of the compound, if there is one, may pack or join in another way, which would probably make it less volatile. As it's used here, it's in P2_1/c and is made of molecules, with 4 C29H49LuN2 in a primitive cell.", "method": "Plane-wave PAW DFT in VASP 6.6.1, at 520 eV, without spin–orbit coupling. rev-vdW-DF2 relaxed the crystal, with its cell and in its starting symmetry unless a mode at Γ proved clearly unstable, and the free molecule. r²SCAN-D4, r²SCAN+rVV10 and, in all but the dearest crystals, PBE0-D4 are single points on those structures. The compound is taken to stay this crystal and to evaporate whole: melting, other crystal forms, the loss of a ligand and decomposition weren't calculated, so a value doesn't show that it can be sublimed. Each molecule is in a cube that keeps it over 9 Å from its images, with a dipole correction. The crystal's k-mesh is 2×2×1 for its energies, in a primitive cell of 10.1×10.8×25.7 Å, and repeats over at least 10.5 Å for its relaxation. PBE0's exact exchange is cut off at 7 Å in both phases. No larger or smaller molecule was tried in the vapour. Its vibrations weren't calculated, so it has no vapour pressure, and the crystal's stability is untested.", "known_errors": ["In a check against measurements, rev-vdW-DF2 met our marks for enthalpies and temperatures, but missed our mark for changes between like compounds. They're mostly halides, carbonyls, cyclopentadienyls and β-diketonates, with no amide or alkoxide. Some vibrations, single points and gases' shapes were redone after its first scores.", "On 69 measured crystals the enthalpy's mean error was 13% in rev-vdW-DF2, 13% in r²SCAN-D4, 19% in r²SCAN+rVV10 and 11% in PBE0-D4, with biases of +8%, +3%, +17% and +3%. Part of that is the measurements', as two of one compound differ by 13% on average, in the 39 that have several. In rev-vdW-DF2 the change between 92 like pairs was off by 14 kJ/mol (81% of its mean size), with the right sign in 40 of the 53 changes of 10 kJ/mol or more.", "On 29, the kelvins at which a measured pressure is reached were off by 8%, 12%, 8% and 12%, in that order of methods, and the pressures by a mean 1.0, 1.6, 1.0 and 1.7 powers of ten. For the 16 metal-organics, hypothetical packings included, log10 of the calculated pressure over the measured one averaged +1.2, +1.9, +0.1 and +2.4, and 9 M(acac)3's entropies of sublimation were 12 to 20% too high, which r²SCAN+rVV10's high enthalpies offset.", "Hypothetical packings were off by 24% in 25 enthalpies and 15% in 6 temperatures, in rev-vdW-DF2. The worst temperature, ZrBr4's, was off by -44%.", "A second DFT program, our DFT code, repeated 44 early crystals' static energies on the same structures. It differed by a mean 1.5% in r²SCAN+rVV10, but was always lower in rev-vdW-DF2: by 4 to 7% for compounds with carbon, and by up to 18% for halides.", "In small crystals, 680 eV (six tested) or finer grids (five) moved the static energies by 0.6% at most. Another 3 Å on the least vacuum and the mesh's least repeat (eleven) moved them by up to 0.3%, or 2% in SbI3. A larger cell for the vibrations moved six crystals' entropies by up to 1.6%, and their lowest optical modes by up to 7%, but in 39 whose first cell had forces of over 0.04 eV/Å it moved the entropy by up to 6%, and in 17 of those a low mode by 10 to 58%. ", "For a random 30 early molecules of over 35 atoms, a longer search of the gas's shapes, from another seed, gained at most 0.6 kJ/mol (0.3% of the static energy). "], "spin": {"net_unpaired_electrons": "0", "about": "No other spin of the crystal's own molecule was calculated. The 4f shell of Lu is held in the core, and isn't counted."}, "sublimation": [{"change": "Lu(C9H19N2)(C5Me5)2, crystal → Lu(C9H19N2)(C5Me5)2, gas", "static_energy_kJ_per_mol": {"rev-vdW-DF2": 153.5, "r²SCAN-D4": 130.3, "r²SCAN+rVV10": 157.3, "PBE0-D4": 121.0, "range": "36.3 kJ/mol, 26% of their mean size"}, "enthalpy_at_298_K_kJ_per_mol_guessed_as_2RT_less": {"rev-vdW-DF2": 148.5, "r²SCAN-D4": 125.4, "r²SCAN+rVV10": 152.3, "PBE0-D4": 116.1, "range": "36.2 kJ/mol, 27% of their mean size"}}], "parts_of_the_first_static_energy_kJ_per_mol": {"parting_the_rigid_molecules_in_rev-vdW-DF2": 158.4, "their_relaxing_in_the_gas_in_rev-vdW-DF2": -4.9, "the_D4_term_of_r²SCAN-D4": 92.1, "the_D4_term_of_PBE0-D4": 143.0}, "in_rev-vdW-DF2": {"mean_bonds_Å": {"relaxed_crystal": {"Lu–N": 2.294, "Lu–C": 2.638}, "gas": {"Lu–N": 2.295, "Lu–C": 2.636}}, "crystal": {"density_g_per_cm3": 1.462, "short_contacts_between_molecules_Å": {"C···H": 2.44, "C···C": 3.36, "H···H": 2.28}, "space_group": "P2_1/c", "hall_symbol": "-P 2ybc", "cell_Å_and_degrees": [10.073, 25.652, 13.271, 90.0, 127.28, 90.0], "fractional_sites": "Lu 0.1112 0.8778 0.8110; N 0.9419 0.8671 0.5962; N 0.8673 0.9247 0.6841; C 0.5267 0.8646 0.4464; C 0.9237 0.8676 0.3990; C 0.0392 0.7915 0.5463; C 0.7901 0.9707 0.8044; C 0.7596 0.0157 0.6241; C 0.2585 0.7396 0.8830; C 0.3821 0.8045 0.1272; C 0.8589 0.7545 0.6882; C 0.0803 0.8703 0.0744; C 0.7542 0.8318 0.8055; C 0.2253 0.0140 0.9220; C 0.1468 0.9838 0.6522; C 0.4736 0.9335 0.1204; C 0.3758 0.8892 0.7029; C 0.5673 0.8522 0.9869; C 0.6505 0.9027 0.4544; C 0.9125 0.8358 0.4922; C 0.7525 0.9628 0.6753; C 0.8243 0.8989 0.5800; C 0.1576 0.7802 0.8908; C 0.2164 0.8112 0.9999; C 0.9808 0.7869 0.8031; C 0.0774 0.8384 0.9780; C 0.9317 0.8226 0.8572; C 0.2769 0.9659 0.8897; C 0.2487 0.9538 0.7734; C 0.3894 0.9281 0.9814; C 0.3453 0.9087 0.7936; C 0.4320 0.8925 0.9219; H 0.4036 0.8674 0.3533; H 0.5697 0.8240 0.4588; H 0.5095 0.8726 0.5193; H 0.8851 0.8434 0.3167; H 0.0528 0.8804 0.4446; H 0.8448 0.9027 0.3642; H 0.0256 0.7652 0.6046; H 0.1670 0.8074 0.6057; H 0.0235 0.7684 0.4700; H 0.7773 0.9342 0.8408; H 0.7031 0.9994 0.7972; H 0.9180 0.9855 0.8737; H 0.7405 0.0119 0.5335; H 0.8818 0.0344 0.6924; H 0.6628 0.0421 0.6095; H 0.2508 0.7016 0.9187; H 0.3916 0.7501 0.9406; H 0.2160 0.7332 0.7855; H 0.3697 0.7764 0.1846; H 0.4312 0.8409 0.1821; H 0.4774 0.7885 0.1200; H 0.7643 0.7380 0.6962; H 0.9201 0.7214 0.6785; H 0.7900 0.7767 0.5988; H 0.0662 0.8454 0.1356; H 0.9792 0.8994 0.0304; H 0.1986 0.8917 0.1380; H 0.6936 0.7944 0.7981; H 0.6786 0.8493 0.7103; H 0.7448 0.8571 0.8677; H 0.3370 0.0373 0.9928; H 0.1608 0.0056 0.9639; H 0.1429 0.0391 0.8387; H 0.0578 0.9585 0.5712; H 0.2264 0.0024 0.6309; H 0.0743 0.0148 0.6555; H 0.5293 0.9728 0.1527; H 0.5753 0.9051 0.1755; H 0.3887 0.9287 0.1463; H 0.4789 0.9113 0.7147; H 0.2658 0.8943 0.6038; H 0.4117 0.8477 0.7173; H 0.6850 0.8677 0.0094; H 0.5359 0.8171 0.9283; H 0.5954 0.8396 0.0771; H 0.6571 0.8944 0.3764; H 0.6031 0.9428 0.4393; H 0.7861 0.8180 0.4367; H 0.6223 0.9483 0.6105"}, "gas": {"Lu(C9H19N2)(C5Me5)2": {"search": "The learned potential OrbMol-v2 relaxed 40 shaken starts, with any groups turned, and no other isomer tried. DFT relaxed the shape that it has in the crystal's start, and the potential's lowest. They ended within 0.3 kJ/mol.", "ligand_atoms_at_bonding_distance": "Lu has 10 C and 2 N", "dipole_D": 1.76, "structure_Å": "Lu -0.182 -0.232 -0.046; N 0.631 1.356 1.402; N 1.130 1.486 -0.810; C 3.795 2.395 1.014; C -0.018 3.103 3.067; C 0.219 0.701 3.725; C 1.786 1.106 -3.141; C 1.166 3.412 -2.392; C -0.045 -2.993 2.408; C -0.807 -3.939 -0.505; C 2.665 -1.302 2.157; C 1.097 -2.500 -2.591; C 3.389 -1.021 -0.844; C -1.940 1.028 -3.068; C -2.014 2.875 -0.406; C -2.747 -1.842 -2.295; C -3.078 1.012 1.942; C -3.423 -1.876 0.887; C 2.410 3.001 0.734; C 0.745 1.793 2.794; C 1.807 2.080 -1.963; C 1.352 1.946 0.432; C 0.555 -2.462 1.137; C 0.163 -2.841 -0.183; C 1.751 -1.690 1.033; C 1.091 -2.268 -1.105; C 2.085 -1.571 -0.348; C -2.102 0.570 -1.649; C -2.193 1.388 -0.482; C -2.461 -0.764 -1.291; C -2.602 0.551 0.598; C -2.768 -0.776 0.104; H 4.516 3.192 1.250; H 3.768 1.700 1.866; H 4.177 1.839 0.146; H 0.190 3.459 4.089; H -1.101 2.940 2.979; H 0.255 3.903 2.364; H 0.806 -0.219 3.630; H -0.831 0.472 3.487; H 0.264 1.033 4.774; H 2.297 0.168 -2.895; H 2.283 1.551 -4.017; H 0.749 0.871 -3.423; H 1.082 4.122 -1.556; H 0.152 3.239 -2.780; H 1.761 3.885 -3.190; H 0.548 -3.837 2.807; H -1.065 -3.370 2.246; H -0.097 -2.235 3.205; H -0.319 -4.921 -0.356; H -1.148 -3.905 -1.547; H -1.695 -3.929 0.140; H 2.295 -1.674 3.123; H 2.808 -0.214 2.247; H 3.666 -1.744 2.006; H 2.106 -2.364 -3.011; H 0.430 -1.819 -3.152; H 0.780 -3.526 -2.833; H 4.222 -1.406 -0.231; H 3.443 0.078 -0.802; H 3.588 -1.322 -1.883; H -1.377 0.305 -3.681; H -1.429 1.997 -3.142; H -2.928 1.144 -3.551; H -2.918 3.361 0.002; H -1.831 3.308 -1.399; H -1.168 3.165 0.241; H -3.067 -2.776 -1.815; H -1.884 -2.080 -2.940; H -3.565 -1.526 -2.969; H -2.844 0.298 2.747; H -4.179 1.129 1.938; H -2.652 1.985 2.219; H -4.469 -1.609 1.125; H -2.924 -2.075 1.850; H -3.454 -2.821 0.327; H 2.101 3.598 1.601; H 2.488 3.701 -0.108; H 1.810 1.963 3.056; H 2.871 2.280 -1.722"}}}, "run_times": ["r²SCAN single point on a molecule, to choose its spin, in VASP (81 atoms): 62 s on 32 vCPUs (AMD EPYC).", "rev-vdW-DF2 relaxation of a crystal and its cell in VASP (324 atoms): 5,212 s on 32 vCPUs (Intel Xeon).", "single points on a crystal, up to r²SCAN+rVV10, in VASP (324 atoms): 4,784 s on 32 vCPUs (AMD EPYC).", "single points on a crystal, up to PBE0, in VASP (324 atoms): 16,275 s on 32 vCPUs (AMD EPYC).", "rev-vdW-DF2 single point on a molecule in its crystal's shape, in VASP (81 atoms): 162 s on 32 vCPUs (AMD EPYC).", "a search of a molecule's shapes, with the learned potential OrbMol-v2 (81 atoms): 621 s on 8 vCPUs (AMD EPYC).", "rev-vdW-DF2 relaxation of a molecule in VASP, 2 runs (81 atoms): 1,512 to 2,359 s each on 32 vCPUs (AMD EPYC, Intel Xeon).", "single points on a molecule, up to r²SCAN+rVV10, in VASP (81 atoms): 1,121 s on 32 vCPUs (Intel Xeon).", "single points on a molecule, up to PBE0, in VASP (81 atoms): 369 s on 32 vCPUs (Intel Xeon)."]}